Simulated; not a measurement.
{"formula": "LaAuSe", "space_group": "P4/nmm", "property": "band gap", "method": {"name": "HSE06, without phonons or spin–orbit coupling, but for the values that name the coupling", "program": "dft", "known_error": "In our tests HSE06 closed several narrow gaps, of up to 0.3 eV, and an optical one of 0.75 eV. A zero can also be false where the real crystal has a lower symmetry."}, "notes": ["The calculation keeps the crystal's symmetry, so it could miss a gap that needs orbitals or charges to order, or atoms to pair."], "structure": {"origin_choice": 2, "cell": {"a": 4.221, "c": 8.53}, "sites": [["La", "2c", 0.25, 0.25, 0.2801], ["Au", "2a", 0.75, 0.25, 0], ["Se", "2c", 0.25, 0.25, 0.6412]], "relaxed_in": "r²SCAN+rVV10", "starting_structure": "a calculated one from the Alexandria database"}, "values": {"band_gap_eV": 0.0, "band_gap_with_spin_orbit_eV": 0.0}, "ground_state": {"method": "r²SCAN+rVV10", "program": "dft", "energy_above_hull_meV_per_atom": 66, "band_gap_eV": 0.0, "band_gap_with_spin_orbit_eV": 0.0, "magnetic_order": "none"}, "notes_on_the_results": {"notes": ["The valence and conduction bands overlap, by at least 0.36 eV.", "When HSE06 is made self-consistent with spin–orbit coupling, any gap is still under 0.05 eV."]}, "run_times": {"this_property": ["HSE06 single point with band energies (6 atoms, 128 k-points, bands at 6 k-points): 22 s on 16 vCPUs (AMD EPYC).", "HSE06+SOC single point with band energies (6 atoms, 128 k-points, bands at 2 k-points): 3.2 min on 16 vCPUs (AMD EPYC).", "Together these used 57 vCPU-minutes."]}}